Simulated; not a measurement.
{"formula": "Ni3IrGa2", "space_group": "P2/m", "property": "plasma frequency and Fermi velocity", "method": {"name": "r²SCAN", "program": "The DFT code and BoltzTraP2 26.3.1", "known_error": "In our tests on 28 metals, its plasma frequencies missed the measured ones by 13% in the median and were mostly too high, most of all in the magnets Fe and FeSn, at 1.7 and 2.6 times the measured."}, "notes": ["BoltzTraP2 interpolated the bands from 5535 irreducible k-points. The sums over the Fermi surface are at 300 K, without spin–orbit coupling. The plasma frequency is Drude's, unscreened. All electrons are taken to have one mean free path λ, which isn't calculated. Correlations that make electrons heavier are left out.", "These are the figures of the magnetic order that is given, and can change much with that order."], "caution": "The crystal's structure or ground state is in some doubt; see the notes after the results.", "structure": {"cell": {"a": 4.354, "b": 2.693, "c": 6.303, "beta": 99.48}, "sites": [["Ni", "1a", 0, 0, 0], ["Ni", "2m", 0.2597, 0, 0.6532], ["Ir", "1e", 0.5, 0.5, 0], ["Ga", "2n", 0.2215, 0.5, 0.3242]], "relaxed_in": "r²SCAN", "starting_structure": "a calculated one from the Alexandria database"}, "values": {"plasma_frequency_eV": 4.17, "rms_fermi_velocity_1e5_m_per_s": 3.61, "resistivity_times_mean_free_path_1e-16_ohm_m2": 11.3, "lowest_plasma_frequency_eV": 3.71, "highest_plasma_frequency_eV": 4.79, "resistivity_times_mean_free_path_along_best_axis_1e-16_ohm_m2": 9.0, "resistivity_times_mean_free_path_along_worst_axis_1e-16_ohm_m2": 13.9, "spin_polarisation_of_current_percent": 6}, "ground_state": {"method": "r²SCAN", "program": "dft", "energy_above_hull_meV_per_atom": 71, "magnetic_order": "ferromagnetic", "kind_of_order_is_decided_in_this_method": false}, "notes_on_the_results": {"notes": ["The plasma frequency is 4.79 eV along [10−1], 3.94 along b and 3.71 at 22° from [101], with a root mean square of 4.17.", "The resistivity times λ is 9.00 × 10⁻¹⁶ Ω m² at 2° from [10−1], 12.0 along b and 13.9 at 23° from [101], with a harmonic mean of 11.3.", "The mean plasma frequency is 3.04 eV for the majority spin and 2.86 eV for the minority spin, which add in squares. In these sums the two spins have 0.30 and 0.32 states per eV and atom, with root-mean-square velocities of 3.78 and 3.44 × 10⁵ m/s. With one relaxation time, the current's spin polarisation is 6%, in favour of the majority spin.", "The remaining notes are on the crystal's structure and ground state.", "The magnetic order is undecided, since the lowest states are too close to rank with confidence. DFT often gives a metal weak moments that the real one lacks, so this one's may not be real.", "Spin–orbit coupling takes the ground state's largest spin moment from 0.20 to 0.13 μB."]}, "run_times": {"this_property": ["r²SCAN single point with band energies, 15 runs (6 atoms, 1,200 k-points, spin-polarised): from 13 s (bands at 791 k-points) to 27 s (bands at 320 k-points) on 16 vCPUs (AMD EPYC), summing to 5.2 min.", "BoltzTraP2, band interpolation and Boltzmann transport, 3 runs (6 atoms, 11 bands): from 10 s (280 irreducible k-points) to 22 s (1,992 irreducible k-points) on 4 vCPUs (AMD EPYC), summing to 42 s.", "BoltzTraP2, band interpolation and Boltzmann transport (6 atoms, 11 bands, 5,535 irreducible k-points): 78 s on 32 vCPUs (AMD EPYC).", "Together these used 2.1 vCPU-hours."]}}